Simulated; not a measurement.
{"formula": "Li4Ho3TmS8", "space_group": "R-3m", "property": "Bader charges", "method": {"name": "r²SCAN, with Bader's analysis of the density", "program": "our DFT code", "known_error": "In our tests on ten compounds of lanthanides with 4f in the core, our DFT code's charge on the lanthanide was 0.03 to 0.08 e higher than VASP's, and no other element's differed by more."}, "notes": ["A Bader charge is not an oxidation state: in a salt it's usually smaller, and in an alloy it also counts how the atoms share the space.", "Our own script averages the atoms' charges, and gives any maximum of the density on a bond between two like atoms of a non-metal or metalloid to those atoms.", "The remaining notes are on the crystal's structure and ground state.", "Ho and Tm are calculated as trivalent, with their 4f electrons held in the core, so those moments and levels are left out. Their PAW files are pslibrary's, regenerated with an added f projector that was set by agreement with VASP.", "Tm's empty 4f level may really lie below the conduction band, and narrow the gap.", "The gap in r²SCAN is usually too narrow, unless a real 4f level lies inside it."], "structure": {"cell": {"a": 7.748, "c": 18.477}, "sites": [["Li", "3a", 0, 0, 0], ["Li", "9e", 0.5, 0, 0], ["Ho", "9d", 0.5, 0, 0.5], ["Tm", "3b", 0, 0, 0.5], ["S", "6c", 0, 0, 0.2496], ["S", "18h", 0.1656, 0.8344, 0.5826]], "relaxed_in": "r²SCAN", "starting_structure": "a calculated one from the Alexandria database"}, "values": {"mean_charges_e": {"Li": 0.91, "Ho": 1.95, "Tm": 1.97, "S": -1.43}, "mean_basin_volumes_Å3": {"Li": 3.9, "Ho": 14.8, "Tm": 14.1, "S": 30.8}}, "ground_state": {"method": "r²SCAN", "program": "our DFT code", "energy_above_hull_meV_per_atom": 0, "magnetic_order_without_4f_moments": "none"}, "run_times": {"this_property": ["Our DFT code, r²SCAN single point with Bader charges (16 atoms, 5×5×5 k-mesh): 41 s on 4 vCPUs (Intel Xeon)."]}}